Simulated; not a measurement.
{"formula": "Ce3Ga", "space_group": "Pm-3m", "property": "electric field gradients and quadrupole couplings", "method": {"name": "r²SCAN", "program": "dft", "known_error": "In our tests on 74 crystals, none a known magnet or with a U, 83 quadrupole couplings lay typically 10% from the measured ones, but small ones can be far off, and in four salts with nearly degenerate d orbitals Fe's Mössbauer splittings were mostly 1.6 to 3 times too large."}, "notes": ["The gradients are for atoms at rest. Vzz is the tensor's principal value of largest size, in 10²¹ V/m², and η its asymmetry.", "Nothing at Ce counts as a value, since the f shell may be partly filled, and this calculation can't be relied on for which of its orbitals are filled.", "Vzz at other sites: Ga 0 by symmetry.", "Spin–orbit coupling is left out, which can move the gradients at and beside Ce. In our tests it moved some heavy elements' by next to nothing, and Bi's in Bi₂Se₃ by over half.", "The gradients are those of the magnetic state, whose order, uneven filling of the orbitals or slight distortion can give a site a gradient or an asymmetry that the structure's symmetry forbids.", "The remaining notes are on the crystal's structure and ground state.", "r²SCAN leaves the 4f electron of trivalent Ce at the Fermi level, which can make an insulator a metal. A partly filled 4f shell has several states in r²SCAN, and a calculation can end in one that is up to 0.1 eV per atom above the lowest.", "r²SCAN can give a metal moments that are too large, or that the real one lacks, and can choose the wrong order."], "caution": "Some of these results are doubtful; see the notes after them.", "values": {"sites": null}, "structure": {"cell": {"a": 4.7}, "sites": [["Ce", "3c", 0, 0.5, 0.5], ["Ga", "1a", 0, 0, 0]], "relaxed_in": "r²SCAN", "starting_structure": "a calculated one from the Materials Project"}, "ground_state": {"method": "r²SCAN", "program": "dft", "energy_above_hull_meV_per_atom": 3, "magnetic_order": "ferromagnetic"}, "notes_on_the_results": {"notes": ["At Ce, Vzz = +19.1 along ⟨100⟩ and η = 0.", "At another element's site that isn't called unsure, a coarser mesh of k-points may change the gradient by up to a quarter, or by 0.04 × 10²¹ V/m² where it is small.", "The remaining notes are on the crystal's structure and ground state.", "Learned potentials relaxed some other structures of this formula and put them higher, and DFT didn't calculate them, so one may still be lower."]}, "run_times": {"this_property": ["r²SCAN single point with electric field gradients (4 atoms, 9,826 k-points, spin-polarised): 48 s on 16 vCPUs (AMD EPYC).", "r²SCAN single point with electric field gradients (4 atoms, 4,000 k-points, spin-polarised): 93 s on 4 vCPUs (AMD EPYC).", "Together these used 19 vCPU-minutes."]}}